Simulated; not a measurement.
{"formula": "ScInO3", "space_group": "R-3", "property": "surface energy and band edges", "of": {"face": "(0 1 -1 2)", "termination": "2 O, with ScIn at 0.34 Å beneath it as cut"}, "method": {"name": "r²SCAN on a slab, with HSE06 for the band edges that are marked so", "program": "dft", "known_error": "In our tests on ten faces, ionisation energies were on average 0.4 eV off in HSE06 and 0.8 in r²SCAN, and up to 1.1 and 1.7 too low (MgO), and seven faces' affinities 0.3 and 0.4 eV off on average, and up to 0.9 and 1.2; the surface energy is untested."}, "notes": ["The band edges are the crystal's own, and leave out the face's states in the gap.", "The cut breaks 6.4 In–O (2.13 Å) and 6.4 Sc–O (2.07 Å) bonds per nm², for the two new faces together.", "The slab is bare and stoichiometric. A learned potential (PET-OMat) chose its cut and starting positions, from which r²SCAN relaxed it, with its middle held. A reconstruction may have been missed.", "The remaining notes are on the crystal's structure and ground state.", "The gap in r²SCAN is typically 20 to 30% too narrow, by our tests."], "structure": {"cell": {"a": 5.418, "c": 14.408}, "sites": [["Sc", "6c", 0, 0, 0.1455], ["In", "6c", 0, 0, 0.3579], ["O", "18f", 0.0082, 0.3029, 0.7519]], "relaxed_in": "r²SCAN", "starting_structure": "a calculated one from the Open Quantum Materials Database", "slab": {"atoms": 50, "thickness_A": 19.7, "surface_cell": {"a": 5.42, "b": 5.73, "gamma": 90.0}}}, "values": {"surface_energy_J_per_m2": 1.33, "ionisation_energy_eV": 6.25, "electron_affinity_eV": 2.35, "ionisation_energy_hse06_eV": 6.89, "electron_affinity_hse06_eV": 2.01, "gap_at_face_eV": 3.35, "filled_surface_states_above_valence_top_eV": 0.31, "empty_surface_states_below_conduction_bottom_eV": 0.24, "tensile_surface_stress_averaged_over_directions_N_per_m": 0.3, "outer_atoms_move_out_from_slab_middle_A": {"O": -0.07}}, "ground_state": {"method": "r²SCAN", "program": "dft", "energy_above_hull_meV_per_atom": 37, "magnetic_order": "none"}, "run_times": {"this_property": ["The learned potential PET-OMat, first guess at the structure, which DFT may not use (10 atoms): 9 s on 4 vCPUs (AMD EPYC).", "The learned potential PET-OMat, screening and relaxations of candidate slabs, 3 runs (at most 128 atoms): from 60 s (1 face) to 3.2 min (14 faces) on 16 vCPUs, summing to 5.8 min.", "r²SCAN relaxation in a fixed cell, 5 runs (9 k-points, cell with vacuum): from 6 s (30 atoms, 5 steps) to 35 s (60 atoms, 7 steps) on 16 vCPUs, summing to 95 s.", "r²SCAN single point, 3 runs (30 atoms, cell with vacuum): from 12 s to 17 s (both of those: 9 k-points) on 4 vCPUs (AMD EPYC), summing to 46 s.", "r²SCAN single point, 5 runs (cell with vacuum): from 8 s (40 atoms, 6 k-points) to 22 s (50 atoms, 16 k-points) on 16 vCPUs (AMD EPYC), summing to 71 s.", "r²SCAN single point, 4 runs: from 6 s (10 atoms, 80 k-points) to 28 s (30 atoms, 16 k-points, cell with vacuum) on 4 vCPUs, summing to 54 s.", "r²SCAN single point with band energies, 3 runs (cell with vacuum): from 15 s (50 atoms, 16 k-points, bands at 14 k-points) to 52 s (60 atoms, 12 k-points, bands at 29 k-points) on 16 vCPUs (AMD EPYC), summing to 1.9 min.", "r²SCAN single point with band energies, 2 runs (10 atoms, bands at 1 k-point): 5 s (50 k-points) and 6 s (4×4×4 k-mesh) on 4 vCPUs (AMD EPYC).", "HSE06 single point with band energies (10 atoms, 50 k-points, bands at 2 k-points): 13 s on 16 vCPUs (AMD EPYC).", "HSE06 single point, 3 runs (cell with vacuum): from 29 s (30 atoms, 9 k-points) to 37 s (40 atoms, 6 k-points) on 16 vCPUs (AMD EPYC), summing to 1.7 min.", "r²SCAN relaxation in a fixed cell (30 atoms, 9 k-points, cell with vacuum, 4 steps): 21 s on 4 vCPUs (AMD EPYC 9R45).", "Together these used 3.4 vCPU-hours.", "These runs were for 3 cuts of its faces together."]}}